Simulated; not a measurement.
{"film": "amorphous In–Ga oxide (In:Ga = 3:1)", "defect": "one added O", "series": "Added O atoms in amorphous In–Ga oxide (In:Ga = 3:1), from site to site", "method": "Plane-wave PAW DFT in our DFT code, at the one k-point (¼, ¼, ¼) and at the film's own fixed lattice. r²SCAN found the structures, with the middle of a smooth cutoff at 330 eV in the searches and then at 540 eV. HSE06, DD-PBE0 and HISS are single points at those structures, at 510 eV. DD-PBE0 has 1/ε∞ = 0.255 of exact exchange, by the film's calculated ε∞, and HISS is a double range-separated hybrid. An even number of electrons was relaxed without spin, and then tested for a lower magnetic state in r²SCAN, but in the hybrids only at a peroxide's saddles with a narrow gap. \"HSE06, relaxed\" is no single point, but has each structure converged again in HSE06. At each charge DFT relaxed starting structures about the site. Where a first round of those gave a form of the wanted sort, with an even number of electrons, a learned potential proposed more. The lowest form of that sort was taken, which needn't be the lowest in the cell. Where hops were searched, it then settled, step by step, into any lower minimum that it reaches with its charge kept, either over less than 0.2 eV or, if that minimum is no hop away, by a way no higher than its lowest hop. The film wasn't annealed about it. At −2 the added O is an oxide ion like the rest, and is taken to be the one that is left over when all O are matched to the perfect film's sites by the least movement. At 0 two O are bonded, as a peroxide. The first starts lay within about 3.5 Å of the chosen O, and were followed wherever they relaxed to. The charge −1, which has one hole within 4.2 Å of the added O, was searched from their forms. A single hole counts as trapped if two atoms have at least 0.45 of its spin in r²SCAN, by Hirshfeld's moments. r²SCAN tends to spread a hole, and to distort the film too little about it. It may find none where a hybrid would, and the hybrids' single points may bind one too weakly. That, or a missed form, would make the correlation energy U too low. So a hole was also relaxed in HSE06 directly, with the metals pushed back from one O near the defect, and the spin set there. It began from r²SCAN's lowest minimum, or from the form with no hole, and r²SCAN's starts may include its result. In \"HSE06, relaxed\", levels and comparisons between sites take the lower of the two forms, unless that hole went over 4.2 Å away. Where it's over 0.1 eV the lower, those comparisons leave out the other methods' values that involve this charge, as a film's means always do. They leave out those values in every method where HSE06's hole didn't stay at the defect, and r²SCAN's lies over 0.2 eV above one that spread or went elsewhere. A formation energy has the Fermi level at the same method's conduction edge, counts O from ½O₂ at rest, and has Kumagai and Oba's correction for a charge's images. A level (q/q′) is the Fermi level at which those charges' lowest forms tie. Unless they say otherwise, levels are counted from the same method's conduction edge in the perfect cell, with its atoms at rest, so a positive one is in the band. The valence edge is that cell's highest filled level, and a level under it means that the holes would rather be in the band. Two charges' forms may lie at different places, and what is calculated from both then includes the energy of that move. The edges are from a 2×2×2 mesh through Γ. Electrons that spread over more than a quarter of the atoms are the band's, and give no value. Atoms' charges and spins, lengths and harmonic wavenumbers are r²SCAN's, the last with all but the defect's own atoms held. A free energy adds the ideal gases, those atoms' modes and an O₂'s spin states, less the chosen O's three modes for each O of the film that those atoms include or replace, and no other change in the film's vibrations or edges. To see whether the glass itself had relaxed, each of r²SCAN's forms was undone and relaxed, which can miss a gain. A form one hop away wasn't, and may include one. It's the end of a hop that was recorded, and others may end lower. In, Ga and Zn count as bonded to O, F or N within 2.65, 2.35 and 2.5 Å, and to Cl within 0.35 more. Two anions are bonded within 2.1 Å, or 2.3 with Cl. A metal's count of O leaves out an added O₂. Its bond to O is broken or made if it passes that length by 0.15 Å on both sides. Coordinates are in Å from the middle of the defect's anions, or from the O that has most of a lone hole, as are a form's distances to the chosen site and to other forms. The film's change leaves out any atom that is added or taken out, with its bonds.", "film's_making": "The film is modelled by 8 cubic, periodic and stoichiometric cells of 180 atoms, with no surface and no hydrogen of their own. A learned potential cooled each from a melt, at 10 K/ps from 1,900 to 700 K, at no pressure. r²SCAN relaxed the cells to zero pressure, though a cube keeps a shear stress of about 1 GPa, and aged them: it put a vacancy (neutral, and +2) or a proton at each O, or a hydride beside each metal atom, relaxed, undid that and relaxed again, and kept any form that was over 0.04 eV lower with no O–O or metal–metal bond. A wider search can still find lower ones. A sputtered or ALD film isn't made so, and its structure may differ.", "known_errors": "At 30 sites of ten such defects in three compositions, r²SCAN's search was repeated with up to twice the starts and other random shakes. Of their 55 forms, 51 kept their energy within 0.05 eV. The other four differed by 0.3 to 0.5 eV (20 to 35% of r²SCAN's mean gap), two each way, so a search can miss a lower form. In cells four times as large, relaxed again in r²SCAN at the lower cutoff and with no new search, 55 formation energies moved by 0.13 eV, and 39 levels by 0.12 (root mean squares; both about 9% of that gap). Those of charged added O, of two holes and of two trapped electrons moved by up to 0.5. At the same structures, 16 r²SCAN levels differed in VASP by 0.04 eV, and 47 formation energies by 0.08 (root mean squares; 3 and 6% of that gap). From each method's conduction edge, 27 two-electron levels of added O, and of N, F or Cl in an O's place, lay on average 0.60 eV higher in r²SCAN than in the RPA with G₀W₀'s edge, and 0.42 higher in HSE06 (20 and 14% of G₀W₀'s gap). DD-PBE0's and HISS's differed from the RPA's by 2 and 4% of it (root mean squares).", "lab_check": "No energy or level of this defect in an amorphous film was compared with a measurement, so those and their trends with composition are unchecked. We found no sound measured energy of a peroxide of In, Ga or Zn. In crystals, the enthalpies of making Li₂O₂, SrO₂ and BaO₂ from their metals' oxides and O₂ were compared with measured ones, at 298 K and with r²SCAN's harmonic modes. HSE06's were too high by 0.29 eV for each added O (a root mean square; 49% of their size), which misses our bar of 0.2 eV, DD-PBE0's by 49%, HISS's by 41% and r²SCAN's by 27%. HSE06's changes between metals were off by 17% of the measured changes, within our bar of 50%. HSE06's gap of amorphous InGaZnO₄ is 21% under measured ones, and DD-PBE0's and HISS's are 8 to 9% over.", "cell": {"atoms": "In54 Ga18 O108", "side_Å": 13.26, "film's_density_g/cm³": 6.51}, "site": "cell 7, site 162, an O that was chosen at random, apart from its cell's others", "cell's_gap_eV": {"r²SCAN": 1.27, "HSE06": 2.28, "DD-PBE0": 3.02, "HISS": 3.25, "HSE06, relaxed": 2.34}, "calculated_static_permittivity_in_the_correction": 15.0, "charges": [{"charge": "0", "starting_structures": "48", "it_is": "a peroxide ion", "bonds": ["O–O at 1.493 Å"], "its_anions": [{"atom": "O", "its_metals_(and_how_many_O_each_has)": "In at 2.13 Å (6 O), In at 2.32 Å (6 O), In at 2.38 Å (7 O)", "Bader_charge_e": -0.72}, {"atom": "O", "its_metals_(and_how_many_O_each_has)": "In at 2.14 Å (7 O), In at 2.15 Å (5 O)", "Bader_charge_e": -0.7}], "from_the_chosen_site_Å": 2.84, "film's_change": {"furthest_move": "O by 0.56 Å", "move_over_0.5_Å": "1 O", "bonds_broken": "2 In–O", "bonds_made": "1 In–O"}, "atoms_within_3.5_Å_xyz": "O 0.14 -0.07 0.73; O -0.14 0.07 -0.73; In -2.02 0.70 0.09; In 2.09 0.70 1.13; In 0.14 -1.85 -1.68; In -0.36 -1.97 1.94; O -0.64 -2.79 0.01; O 2.10 1.88 -0.69; O -2.36 -1.11 1.44; O -1.41 2.60 0.73; O 1.79 -0.87 -2.46; O 2.76 -1.30 0.87; O -2.66 -0.86 -1.52; O 0.97 -0.74 3.04; Ga 1.98 0.93 -2.55; O -2.21 1.97 -1.77", "its_own_atoms'_wavenumbers_cm⁻¹": [881, 497, 448, 361, 254, 216], "formation_energy_eV": {"r²SCAN": 1.11, "HSE06": 1.23, "DD-PBE0": 1.22, "HISS": 1.08, "HSE06, relaxed": 1.22}, "to_add_for_a_free_energy_eV": {"against": "0.2 bar of O₂"}}, {"charge": "−1", "starting_structures": "9", "its_anions": [{"atom": "O", "its_metals_(and_how_many_O_each_has)": "In at 2.15 Å (6 O), In at 2.21 Å (6 O), In at 2.29 Å (6 O), In at 2.63 Å (6 O)", "Bader_charge_e": -0.99, "spin": 0.54}], "atoms_with_at_least_0.1_of_the_hole's_spin": [{"atom": "O", "its_metals_(and_how_many_O_each_has)": "In at 2.15 Å (6 O), In at 2.21 Å (6 O), In at 2.29 Å (6 O), In at 2.63 Å (6 O)", "Bader_charge_e": -0.99, "spin": 0.54, "is_the_defect's_own_atom": true}, {"atom": "O", "its_metals_(and_how_many_O_each_has)": "In at 2.10 Å (6 O), In at 2.17 Å (6 O), In at 2.20 Å (5 O), In at 2.43 Å (6 O)", "Bader_charge_e": -1.14, "spin": 0.3, "from_the_first_Å": 2.31, "is_the_defect's_own_atom": false}], "from_the_chosen_site_Å": 5.83, "film's_change": {"furthest_move": "O by 0.96 Å", "move_over_0.5_Å": "3 O and 1 In", "bonds_broken": "3 In–O", "bonds_made": "4 In–O"}, "atoms_within_3.5_Å_xyz": "O 0.00 0.00 0.00; In 0.85 0.94 -1.73; In -0.04 1.16 1.89; In -1.36 -1.72 0.65; O 0.71 -2.19 0.17; O -1.00 2.40 0.33; In 2.40 -0.98 0.42; O -1.31 -0.52 2.43; O -2.83 -0.24 -0.17; O 2.69 0.59 -0.83; O 1.86 0.23 2.18; O -0.96 1.93 -2.23; O -0.47 -0.52 -3.14; In -2.74 1.79 -0.84", "formation_energy_eV": {"r²SCAN": 0.39, "HSE06": 0.58, "DD-PBE0": 0.24, "HISS": -0.05, "HSE06, relaxed": 0.55}, "of_which_the_images'_correction_in_r²SCAN_eV": 0.06, "the_hole_as_it_relaxed_in_HSE06_directly,_with_that_method's_lengths_and_spins": {"its_anions": [{"atom": "O", "its_metals_(and_how_many_O_each_has)": "In at 2.15 Å (6 O), In at 2.22 Å (6 O), In at 2.30 Å (6 O), In at 2.65 Å (6 O)", "spin": 0.62}], "atoms_with_at_least_0.1_of_the_hole's_spin": [{"atom": "O", "its_metals_(and_how_many_O_each_has)": "In at 2.15 Å (6 O), In at 2.22 Å (6 O), In at 2.30 Å (6 O), In at 2.65 Å (6 O)", "spin": 0.62, "is_the_defect's_own_atom": true}, {"atom": "O", "its_metals_(and_how_many_O_each_has)": "In at 2.08 Å (6 O), In at 2.16 Å (6 O), In at 2.20 Å (5 O), In at 2.48 Å (6 O)", "spin": 0.28, "from_the_first_Å": 2.28, "is_the_defect's_own_atom": false}], "from_the_chosen_site_Å": 5.82, "from_the_other_charges'_forms_Å": {"0": 6.7, "−2": 0.2}, "film's_change": {"furthest_move": "O by 0.91 Å", "move_over_0.5_Å": "3 O and 1 In", "bonds_broken": "3 In–O", "bonds_made": "4 In–O"}, "formation_energy_eV": {"HSE06, relaxed": 0.55}}}, {"charge": "−2", "starting_structures": "39", "it_is": "an oxide ion", "its_anions": [{"atom": "O", "its_metals_(and_how_many_O_each_has)": "In at 2.09 Å (6 O), In at 2.13 Å (6 O), In at 2.23 Å (6 O), In at 2.32 Å (6 O)", "Bader_charge_e": -1.3}], "from_the_chosen_site_Å": 5.82, "film's_change": {"furthest_move": "O by 1.25 Å", "move_over_0.5_Å": "4 O and 1 In", "bonds_broken": "3 In–O", "bonds_made": "4 In–O"}, "atoms_within_3.5_Å_xyz": "O 0.00 0.00 0.00; In 0.72 0.95 -1.71; In -0.17 1.17 1.78; In -1.39 -1.66 0.54; In 2.05 -1.01 0.37; O 0.56 -2.49 0.25; O -1.23 2.48 0.33; O 1.72 0.23 2.18; O 2.61 0.53 -0.88; O -1.43 -0.52 2.38; O -2.95 -0.23 -0.20; O -1.12 1.94 -2.24; O -0.65 -0.50 -3.16; O 1.33 3.05 -1.08", "its_own_atoms'_wavenumbers_cm⁻¹": [550, 453, 359], "highest_filled_Kohn–Sham_level,_where_it's_over_the_valence_edge_and_lies_at_the_defect,_from_the_conduction_edge_eV": {"HSE06": -1.8, "DD-PBE0": -2.54, "HISS": -2.74, "HSE06, relaxed": -1.86}, "formation_energy_eV": {"r²SCAN": -0.35, "HSE06": -0.51, "DD-PBE0": -1.18, "HISS": -1.67, "HSE06, relaxed": -0.57}, "of_which_the_images'_correction_in_r²SCAN_eV": 0.3, "to_add_for_a_free_energy_eV": {"against": "0.2 bar of O₂", "100 °C": 0.39}}], "between_the_charges'_forms_in_r²SCAN_Å": {"0 and −1": 6.7, "0 and −2": 6.7, "−1 and −2": 0.2}, "levels_from_the_conduction_edge_eV": {"(0/−2)": {"r²SCAN": -0.73, "HSE06": -0.87, "DD-PBE0": -1.2, "HISS": -1.37, "HSE06, relaxed": -0.9}, "(0/−1)": {"r²SCAN": -0.72, "HSE06": -0.65, "DD-PBE0": -0.98, "HISS": -1.12, "HSE06, relaxed": -0.67}, "(−1/−2)": {"r²SCAN": -0.74, "HSE06": -1.09, "DD-PBE0": -1.42, "HISS": -1.62, "HSE06, relaxed": -1.12}}, "those_levels_over_the_valence_edge_eV": {"(0/−2)": {"r²SCAN": 0.54, "HSE06": 1.4, "DD-PBE0": 1.81, "HISS": 1.87, "HSE06, relaxed": 1.44}, "(0/−1)": {"r²SCAN": 0.55, "HSE06": 1.62, "DD-PBE0": 2.04, "HISS": 2.13, "HSE06, relaxed": 1.66}, "(−1/−2)": {"r²SCAN": 0.52, "HSE06": 1.18, "DD-PBE0": 1.59, "HISS": 1.62, "HSE06, relaxed": 1.22}}, "correlation_energy_U,_the_second_electron's_level_less_the_first's_eV": {"r²SCAN": -0.02, "HSE06": -0.44, "DD-PBE0": -0.45, "HISS": -0.5, "HSE06, relaxed": -0.45}, "stablest_of_these_charges_at_the_conduction_edge,_before_any_hop": {"r²SCAN": "−2", "HSE06": "−2", "DD-PBE0": "−2", "HISS": "−2", "HSE06, relaxed": "−2"}, "those_methods_agree_on_it": true, "notes": ["At charge −1, the film doesn't go back once the defect is undone, but in r²SCAN stays 0.07 eV over where it began.", "At charge −2, the film doesn't go back once the defect is undone, but in r²SCAN stays 0.07 eV over where it began."], "note_on_the_runs": "A run of rough relaxations has up to four, with the time of all and the steps of the longest.", "run_times": ["rough r²SCAN relaxations of a search, in our DFT code, 37 runs (180 to 181 atoms): 171 to 2,111 s each on 4 vCPUs (AMD EPYC, Intel Xeon).", "relaxations with a learned potential, and not DFT, 2 runs (181 atoms): 8 s each on one shared H100.", "r²SCAN relaxation and single point, in our DFT code, 5 runs (180 to 181 atoms): 226 to 408 s each on 8 vCPUs (AMD EPYC, Intel Xeon).", "single points in HSE06, DD-PBE0, HISS, with the search for lower states, in our DFT code, 3 runs (181 atoms): 53 to 125 s each on one H100.", "HSE06 relaxation and single point, in our DFT code, 4 runs (181 atoms): 25 to 80 s each on one H100.", "r²SCAN force constants by finite differences, in our DFT code, 3 runs (180 to 181 atoms): 230 to 1,560 s each on 8 vCPUs (AMD EPYC, Intel Xeon).", "the molecule O₂ in each method, in our DFT code (2 atoms): 43 s on one H200.", "rough r²SCAN relaxations of a search, in our DFT code (180 atoms): 9 s on one H200.", "r²SCAN relaxation and single point, in our DFT code (180 atoms): 24 s on one H200.", "single points in HSE06, DD-PBE0, HISS, with the search for lower states, in our DFT code (180 atoms): 54 s on one H200.", "HSE06 relaxation and single point, in our DFT code (180 atoms): 24 s on one H200.", "single points in r²SCAN, HSE06, DD-PBE0, HISS, with the search for lower states, in our DFT code (180 atoms): 154 s on one H200.", "single points in HSE06, with the search for lower states, in our DFT code (180 atoms): 47 s on one H200."]}